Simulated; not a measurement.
{"formula": "Mg4AuGa", "space_group": "P4/mmm", "property": "relaxed structure and formation energy", "method": {"name": "r²SCAN", "program": "dft", "known_error": "On alloys and other crystals with few anions or none in our tests, it missed measured formation enthalpies by 0.05 eV per atom and volumes by 1.5% on average. Its competing phases and elements may have used any of our builds. Put on one zero, their energies agreed within 0.13 meV per atom in nine of ten, but about one magnetic run in fifty ended in another state."}, "notes": ["A learned potential took the relaxation's first steps, and DFT finished it. No distortion of lower symmetry was looked for, except any that an order of spins or orbitals brings, so the crystal may be unstable against one.", "The values with spin–orbit coupling rest on a further run, with no atom moved. All the others leave it out.", "The hull is built from a list of measured and predicted phases of these elements, in the same method. Most of those were relaxed by a learned potential and then loosely by DFT, which in a few left the potential's cell as it was.", "In our tests the cohesive energies of 22 transition metals missed by 0.4 eV per atom on average, and a compound carries its elements' errors in proportion.", "The states at the Fermi level are averaged over about 0.1 eV.", "The formation energy is relative to hcp Mg, fcc Au and α-Ga.", "Our list of phases has no other structure of this formula, so none was compared."], "values": {"formation_energy_eV_per_atom": -0.266, "energy_above_hull_meV_per_atom": 81, "cohesive_energy_eV_per_atom": 2.45, "band_gap_eV": 0.0, "states_at_fermi_level_per_eV_per_atom": 0.46, "unenhanced_sommerfeld_coefficient_mJ_per_K2_per_mol_of_atoms": 1.09, "density_g_per_cm3": 4.57, "volume_Å3_per_atom": 22.03, "magnetic_order": "none", "formation_energy_with_spin_orbit_eV_per_atom": -0.276, "band_gap_with_spin_orbit_eV": 0.0, "states_at_fermi_level_with_spin_orbit_per_eV_per_atom": 0.48, "dimensions_of_bonding": 3, "is_polar": false, "nearest_neighbours_Å": {"Mg–Au": 2.77, "Mg–Ga": 2.78}, "neighbours": {"Mg": "2 Au at 2.77 Å, 2 Ga at 2.78 Å and 6 Mg (1 at 3.18 and 5 at 3.22 Å)", "Au": "8 Mg at 2.77 Å [cube]", "Ga": "8 Mg at 2.78 Å [cube]"}, "lowest_mixture_of_other_formulas": [{"formula": "Mg3Au", "space_group": "P6_3cm", "share_of_atoms": 0.667, "formation_energy_eV_per_atom": -0.434, "structure_is_from": "the Materials Project"}, {"formula": "MgGa", "space_group": "Cmcm", "share_of_atoms": 0.333, "formation_energy_eV_per_atom": -0.173, "structure_is_by_analogy": true}], "energy_above_that_mixture_meV_per_atom": 81}, "structure": {"cell": {"a": 4.547, "c": 6.394}, "sites": [["Mg", "4i", 0, 0.5, 0.2485], ["Au", "1a", 0, 0, 0], ["Ga", "1d", 0.5, 0.5, 0.5]], "relaxed_in": "r²SCAN", "before_relaxation": {"source": "a calculated one from the Alexandria database", "space_group": "P4/mmm", "cell": {"a": 4.566, "c": 6.523}, "sites": [["Mg", "4i", 0, 0.5, 0.2443], ["Au", "1a", 0, 0, 0], ["Ga", "1d", 0.5, 0.5, 0.5]]}}, "notes_on_the_results": {"notes": ["No moments survive from a start with parallel spins."]}, "run_times": {"relaxation_and_ground_state": ["The learned potential PET-MAD, first guess at the structure, which DFT may not use (6 atoms): 12 s on 4 vCPUs (Intel Xeon).", "r²SCAN single point, 4 runs (6 atoms): from 6 s (64 k-points, spin-polarised) to 10 s (256 k-points, spin-polarised, light settings) on 4 vCPUs (AMD EPYC), summing to 31 s.", "r²SCAN relaxation (6 atoms, 256 k-points, 4 steps): 5 s on 4 vCPUs (AMD EPYC).", "r²SCAN relaxation (6 atoms, 640 k-points, 4 steps): 8 s on 16 vCPUs (AMD EPYC).", "r²SCAN single point with band energies (6 atoms, 360 k-points, bands at 160 k-points): 12 s on 4 vCPUs (AMD EPYC).", "r²SCAN single point with density of states (6 atoms, 245 k-points, 1,960-point k-mesh for the density of states): 10 s on 4 vCPUs (AMD EPYC).", "r²SCAN+SOC single point with density of states (6 atoms, 245 k-points, 1,960-point k-mesh for the density of states): 14 s on 16 vCPUs (AMD EPYC).", "Together these used 11 vCPU-minutes."]}}